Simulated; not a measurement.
{"formula": "SrHg2Sn2", "space_group": "C2/m", "property": "relaxed structure and formation energy", "method": {"name": "r²SCAN", "program": "our DFT code", "known_error": "On alloys and other crystals with few anions or none in our tests, it missed measured formation enthalpies by 0.05 eV per atom and volumes by 1.5% on average. Its competing phases and elements may have used one too. Put on one zero, their energies agreed within 0.13 meV per atom in nine of ten, but about one magnetic run in fifty ended in another state."}, "notes": ["A learned potential took the relaxation's first steps, and DFT finished it. No distortion of lower symmetry was looked for, except any that an order of spins or orbitals brings, so the crystal may be unstable against one.", "The values with spin–orbit coupling rest on a further run, with no atom moved. All the others leave it out. In our tests on six compounds, our DFT code and VASP differed by 0.01 eV per atom on average in the coupling's effect on the formation energy.", "The hull is built from a list of measured and predicted phases of these elements, in the same method. Most of those were relaxed by a learned potential and then loosely by DFT, which in a few left the potential's cell as it was.", "The states at the Fermi level are averaged over about 0.1 eV.", "A label such as Hg1 counts that element's sites, in the structure's order.", "r²SCAN puts grey tin, the reference for Sn, about 0.1 eV per atom too far below white tin, the metal (against the real difference in Mehl et al., arXiv:2010.07168). So a metal's formation energy can be about 0.1 eV too high for each Sn atom, as our fit to measured intermetallics also finds, with a wide scatter. That changes its energy above the hull only where elemental Sn is a competing phase."], "caution": "Some of these results are doubtful; see the notes after them.", "structure": {"cell": {"a": 12.843, "b": 4.949, "c": 10.102, "beta": 118.07}, "sites": [["Sr", "4i", 0.1753, 0, 0.2154], ["Hg", "4i", 0.1554, 0, 0.8563], ["Hg", "4i", 0.3909, 0, 0.5923], ["Sn", "4i", 0.1253, 0, 0.5565], ["Sn", "4i", 0.4381, 0, 0.0901]], "relaxed_in": "r²SCAN", "before_relaxation": {"source": "a calculated one from the Materials Project", "space_group": "C2/m", "cell": {"a": 12.885, "b": 4.951, "c": 10.116, "beta": 118.1}, "sites": [["Sr", "4i", 0.1746, 0, 0.2164], ["Hg", "4i", 0.1555, 0, 0.8576], ["Hg", "4i", 0.3909, 0, 0.5917], ["Sn", "4i", 0.1252, 0, 0.5577], ["Sn", "4i", 0.4386, 0, 0.0903]]}}, "values": {"formation_energy_eV_per_atom": -0.397, "energy_above_hull_meV_per_atom": 0, "cohesive_energy_eV_per_atom": 2.25, "band_gap_eV": 0.0, "states_at_fermi_level_per_eV_per_atom": 0.2, "unenhanced_sommerfeld_coefficient_mJ_per_K2_per_mol_of_atoms": 0.47, "density_g_per_cm3": 8.51, "volume_Å3_per_atom": 28.33, "magnetic_order": "none", "formation_energy_with_spin_orbit_eV_per_atom": -0.428, "band_gap_with_spin_orbit_eV": 0.0, "states_at_fermi_level_with_spin_orbit_per_eV_per_atom": 0.2, "dimensions_of_bonding": 3, "is_polar": false, "nearest_neighbours_Å": {"Hg–Sn": 2.85, "Sr–Hg": 3.49}, "neighbours": {"Sr": "7 Hg at 3.49 to 3.96 Å and 8 Sn at 3.53 to 4.12 Å", "Hg1": "4 Sn (1 at 2.87, 2 at 2.91 and 1 at 3.27 Å), 4 Sr (1 at 3.51, 2 at 3.59 and 1 at 3.96 Å) and 2 Hg at 3.72 Å", "Hg2": "4 Sn (2 at 2.85, 1 at 2.91 and 1 at 3.26 Å) and 3 Sr (2 at 3.49 and 1 at 3.50 Å)", "Sn1": "4 Hg (2 at 2.85, 1 at 2.87 and 1 at 3.26 Å), 1 Sn at 2.86 Å and 3 Sr (2 at 3.53 and 1 at 3.79 Å)", "Sn2": "4 Hg (3 at 2.91 and 1 at 3.27 Å), 1 Sn at 2.93 Å and 5 Sr (2 at 3.66, 2 at 3.68 and 1 at 4.12 Å)"}, "lowest_mixture_of_other_formulas": [{"formula": "SrHgSn", "space_group": "P6_3mc", "share_of_atoms": 0.514, "formation_energy_eV_per_atom": -0.643, "structure_is_from": "the Materials Project"}, {"formula": "SrHg8", "space_group": "I4/mmm", "share_of_atoms": 0.257, "formation_energy_eV_per_atom": -0.232, "structure_is_from": "OQMD"}, {"formula": "Sn", "share_of_atoms": 0.229}], "energy_above_that_mixture_meV_per_atom": -7}, "notes_on_the_results": {"notes": ["The formation energy is relative to fcc Sr (ferromagnetic in r²SCAN, unlike the real metal; the moments lower it by about 8 meV per atom), solid Hg and grey Sn.", "Learned potentials relaxed some other structures of this formula and put them higher, and DFT didn't calculate them, so one may still be lower. The nearest is in space group P2_1/m, and is estimated to lie about 55 meV per atom higher.", "The relaxed crystal is itself among the listed phases, one from the Materials Project, and the Materials Project or the COD lists a sample in its space group.", "No lower state came from starting with parallel spins.", "Its electrons could fill whole bands, but these overlap the next by at least 0.78 eV."]}, "run_times": {"relaxation_and_ground_state": ["Our DFT code, r²SCAN single point, 2 runs (10 atoms): 15 s (36 k-points, spin-polarised) and 16 s (108 k-points, light settings) on 4 vCPUs (AMD EPYC).", "Our DFT code, r²SCAN single point, 3 runs (10 atoms): from 8 s (108 k-points, spin-polarised, light settings) to 17 s (375 k-points) on 16 vCPUs (AMD EPYC), summing to 34 s.", "Our DFT code, r²SCAN relaxation, 2 runs (10 atoms): 17 s (144 k-points, 6 steps) and 31 s (375 k-points, 5 steps) on 16 vCPUs (AMD EPYC).", "Our DFT code, r²SCAN single point with band energies (10 atoms, 180 k-points, bands at 252 k-points): 19 s on 16 vCPUs (AMD EPYC).", "Our DFT code, r²SCAN single point with density of states (10 atoms, 81 k-points, 648-point k-mesh for the density of states): 12 s on 16 vCPUs (AMD EPYC).", "Our DFT code, r²SCAN+SOC single point with density of states (10 atoms, 81 k-points, 648-point k-mesh for the density of states): 56 s on 16 vCPUs (AMD EPYC).", "Together these used 47 vCPU-minutes."]}}